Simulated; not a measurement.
{"formula": "MgHfPt6", "space_group": "P4/mmm", "property": "surface energy and work function", "of": {"face": "(1 1 2)", "termination": "MgHfPt6, with MgHfPt6 at 2.29 Å beneath it as cut"}, "method": {"name": "r²SCAN on a slab", "program": "dft", "known_error": "In our r²SCAN tests, work functions were 0.2 eV too low on average and up to 0.7 (37 faces of 16 crystals), and five elements' mean surface energies within 21% of measurement; compounds' are untested."}, "notes": ["The surface stress is rough: in our test on one face of a metal, it went from 0.8 to 1.9 N/m with the mesh and the thickness.", "The cut breaks 22.0 Pt–Pt (2.79 to 2.81 Å), 11.0 Hf–Pt (2.81 Å) and 11.0 Mg–Pt (2.79 to 2.81 Å) bonds per nm², for the two new faces together.", "The slab is bare and stoichiometric. A learned potential (PET-OMat) chose its cut and starting positions, from which r²SCAN relaxed it. A reconstruction may have been missed, and no other thickness was tried.", "The values leave out spin–orbit coupling."], "values": {"surface_energy_J_per_m2": 1.96, "work_function_eV": 4.98, "tensile_surface_stress_averaged_over_directions_N_per_m": 2.7, "outer_atoms_move_out_from_slab_middle_A": {"Pt": {"least": -0.09, "greatest": 0.03}, "Mg": 0.11, "Hf": -0.06}}, "structure": {"cell": {"a": 3.979, "c": 7.882}, "sites": [["Mg", "1a", 0, 0, 0], ["Hf", "1b", 0, 0, 0.5], ["Pt", "1c", 0.5, 0.5, 0], ["Pt", "1d", 0.5, 0.5, 0.5], ["Pt", "4i", 0, 0.5, 0.2484]], "relaxed_in": "r²SCAN", "starting_structure": "a calculated one from the Alexandria database", "slab": {"atoms": 40, "thickness_A": 11.4, "surface_cell": {"a": 5.63, "b": 9.68, "gamma": 90.0}}}, "ground_state": {"method": "r²SCAN", "program": "dft", "energy_above_hull_meV_per_atom": 0, "magnetic_order": "none"}, "run_times": {"this_property": ["The learned potential PET-OMat, first guess at the structure, which DFT may not use (8 atoms): 10 s on 4 vCPUs (AMD EPYC).", "The learned potential PET-OMat, screening and relaxations of candidate slabs, 3 runs (at most 112 atoms): from 27 s (1 face) to 2.3 min (13 faces) on 16 vCPUs, summing to 3.2 min.", "r²SCAN relaxation in a fixed cell, 3 runs (cell with vacuum): from 25 s (16 atoms, 100 k-points, 4 steps) to 80 s (40 atoms, 28 k-points, 5 steps) on 16 vCPUs (Intel Xeon), summing to 2.6 min.", "r²SCAN single point, 2 runs (cell with vacuum): 50 s (24 atoms, 98 k-points) and 2.0 min (40 atoms, 60 k-points) on 16 vCPUs (Intel Xeon).", "r²SCAN single point, 4 runs: from 37 s (8 atoms, 1,764 k-points) to 2.8 min (8 atoms, 1,740 k-points) on 4 vCPUs (Intel Xeon), summing to 5.9 min.", "Together these used 2.7 vCPU-hours.", "These runs were for 3 cuts of its faces together."]}}